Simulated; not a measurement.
{"formula": "CaGaF5", "space_group": "C2/c", "property": "spin–orbit splittings at the band edges", "method": {"name": "r²SCAN with spin–orbit coupling", "program": "dft", "known_error": "In our tests on 11 semiconductors with no atom heavier than tellurium, r²SCAN's split-off energies were typically 5% under the measured ones (in Carrier and Wei, arXiv:cond-mat/0403409), while its gaps are usually too narrow, and its spin splittings have had only one test against measurement (Sakano et al., arXiv:1205.3005)."}, "notes": ["The bands, and so the gap, were made self-consistent with spin–orbit coupling, with no atom moved.", "The crystal has an inversion, which with time reversal keeps every level twofold, so no band's spins are split.", "The remaining notes are on the crystal's structure and ground state.", "The gap of a halide in r²SCAN is typically 25 to 35% too narrow, by our tests."], "structure": {"cell": {"a": 8.915, "b": 6.408, "c": 7.56, "beta": 115.21}, "sites": [["Ca", "4e", 0, 0.4552, 0.25], ["Ga", "4a", 0, 0, 0], ["F", "4e", 0, 0.0739, 0.25], ["F", "8f", 0.0127, 0.2924, 0.9714], ["F", "8f", 0.2271, 0.0206, 0.6173]], "relaxed_in": "r²SCAN", "starting_structure": "a calculated one, made by putting other elements into a structure from the Materials Project or the Crystallography Open Database and relaxing it with the learned potential PET-OMat"}, "values": {"r²SCAN_gap_without_the_coupling_eV": 6.97, "r²SCAN_gap_with_the_coupling_eV": 6.97, "valence_top_at": "Γ", "conduction_bottom_at": "Γ", "valence_spin_splitting_meV": 0, "valence_spin_splitting_coefficient_α_eV_Å": 0, "conduction_spin_splitting_meV": 0, "conduction_spin_splitting_coefficient_α_eV_Å": 0}, "ground_state": {"method": "r²SCAN", "program": "dft", "energy_above_hull_meV_per_atom": 0, "magnetic_order": "none"}, "notes_on_the_results": {"notes": ["Without the coupling, neither edge is a threefold level that lies clear of the other bands, so no split-off energy is given."]}, "run_times": {"this_property": ["r²SCAN+SOC single point with band energies (14 atoms, 60 k-points, with a search for the band edges over many further k-points): 12 s on 16 vCPUs (AMD EPYC)."]}}